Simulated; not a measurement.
{"subject": "Segregation of Zr in place of Co to the coincidence interface of Si-terminated CoSi2(111) with Ta-terminated WC-type TaN(0001)", "series": ["Guests in place of Co at the coincidence interface of Si-terminated CoSi2(111) with Ta-terminated WC-type TaN(0001), in which the guest changes", "Zr in place of Co at the interfaces of CoSi2 (fluorite), in which the other material or the faces that meet changes"], "method": "Plane-wave PAW r²SCAN, at a cutoff of 510 eV, with no spin–orbit coupling, zero-point energy or entropy. The periodic cell has 189 sites and one guest for every 0.86 nm² of the interface, 9.9 Å from its images. Its size is fixed, and its second interface, whose atoms are held, is 15.5 Å away across the CoSi2. The learned potential PET-MAD proposed forms at the interface from 50 starts. r²SCAN relaxed 6 of those forms, mostly the likeliest to be lowest. The perfect crystal, in a cell of 96 sites, was searched likewise. Throughout, the perfect crystal included, the guest replaces one Co atom. It may prefer another sort of site, which isn't compared here. A guest beside a vacancy wasn't tried, and a large one may lie lower there. Nor was it tried on the sites of the TaN or inside that, where it may lie lower. Relaxations ran to 0.015 eV/Å, looser than the program's default, on 4 k-points with a Gaussian smearing of 0.25 eV. Each energy is a single point on 24 k-points, at a smearing of 0.15 eV, with a search for lower electronic states, extrapolated to no smearing. In those the program solves a few k-points and interpolates to the rest, which isn't its default, and the search's trials take a coarser mesh. The other cells' meshes are about as dense. The other methods are such single points on r²SCAN's lowest structures, scaled to their own volume of CoSi2: PBEsol (480 eV, lengths × 0.9993) and RPBE (480 eV, lengths × 1.0144). Neighbours are an element's atoms up to 1.25 times as far as its nearest. A segregation energy is a form's energy less that of the guest's lowest form in the perfect crystal, so a negative one means that the interface binds it. The perfect crystal's lowest form was also relaxed in r²SCAN in a cell of 324 sites. That changes its lowest energy by -0.19 eV in r²SCAN, and the segregation energies count from there. PBEsol and RPBE take r²SCAN's change. Whether the guest would dissolve or precipitate isn't tested.", "known_errors": "In our tests on 6 cases at interfaces, twice the area moved the lowest segregation energy by 0.04 eV on average (8% of the mean size, and at most 0.11 eV), and the change in the work of separation by 0.07 eV on average (8% of the mean size, and at most 0.18 eV). Harder searches on other potentials found a form over 0.05 eV lower, in the bulk or at the interface, in none of 20 random cases, and on the faces in 4 of 20. None of those tests had a compound wire or SiO2. ", "lab_check": "Too few measurements could be compared to pass or fail our segregation energies at interfaces. Against the only one, a loosely measured enthalpy at Al's interface with Al₂O₃, r²SCAN bound the guest too weakly, by 57% of the measured size.", "clean_interface": {"method": "r²SCAN", "surface_cells_of_wire_and_partner": [7, 12], "angle_between_their_shortest_lattice_vectors_deg": 10.9, "wire_strain_percent": 0, "partner_principal_strains_percent": [-2.2, -2.2], "wire_thickness_A": 15.5, "partner_thickness_A": 11.0, "wire_atoms_in_a_full_layer": 21, "wire_atoms_added_at_the_interface": 0, "wires_outer_layers": [{"atoms": 21, "spacing_from_the_partners_first_layer_A": 2.78}], "pairs_across_the_interface": {"Co-N": {"shortest_A": 3.96}, "Co-Ta": {"shortest_A": 2.75, "within_3.55_A": {"pairs_per_nm2": 21.0, "mean_A": 3.06}}, "Si-N": {"shortest_A": 3.57}, "Si-Ta": {"shortest_A": 2.42, "within_3.37_A": {"pairs_per_nm2": 25.7, "mean_A": 2.79}}}, "a_layer_of_the_wire": "It has 3 planes, over which its values are means. The outermost plane is 2.15 Å from the partner's first layer.", "work_of_separation_J_m2": 3.88, "work_of_parting_one_layer_within_the_wire_J_m2": 2.96, "found_by": "learned potentials' searches over translations and the number of the wire's formula units, with the lowest forms relaxed in r²SCAN. The orientation and termination were chosen, and the interface was kept sharp."}, "in_the_perfect_crystal": [{"form": "off its site, with one Co site left empty 2.6 Å away", "r²SCAN": {"site_without_the_guest": {"neighbours": "8 Si at a mean 2.30 Å", "Voronoi_volume_A3": 10.6}, "guest_off_that_site_A": 2.63, "guest_to_neighbours_A": {"Si": [2.54, 2.54, 2.54, 2.54, 2.54, 2.54, 2.54, 2.54], "Co": [2.64, 2.64, 2.64, 2.64, 2.65]}, "guest_Voronoi_volume_A3": 12.0, "largest_move_of_the_host_A": 0.26, "guest_Bader_charge_e": 1.28, "guest_Hirshfeld_moment_muB": 0.0}, "PBEsol": {"guest_Hirshfeld_moment_muB": 0.0}, "RPBE": {"guest_Hirshfeld_moment_muB": 0.0}}], "at_the_interface": [{"form": "in place of Co, 1.5 Å from the plane", "such_places_per_nm2": 1.17, "r²SCAN": {"site_without_the_guest": {"neighbours": "7 Si at a mean 2.36 Å and 3 Ta at a mean 3.12 Å", "Voronoi_volume_A3": 12.4}, "guest_off_that_site_A": 0.58, "guest_to_neighbours_A": {"Si": [2.59, 2.65, 2.66, 2.7, 2.74, 2.88, 3.03], "Ta": [2.87, 2.91, 3.22, 3.58], "Co": [3.24, 3.33, 3.56, 3.76]}, "guest_Voronoi_volume_A3": 17.3, "largest_move_of_the_host_A": 1.01, "guest_Bader_charge_e": 1.36, "guest_Hirshfeld_moment_muB": 0.0, "segregation_energy_eV": -2.24}, "PBEsol": {"guest_Hirshfeld_moment_muB": 0.0}, "RPBE": {"guest_Hirshfeld_moment_muB": 0.0}}, {"form": "in place of Co, 1.2 Å from the plane", "such_places_per_nm2": 1.17, "r²SCAN": {"site_without_the_guest": {"neighbours": "7 Si at a mean 2.27 Å", "Voronoi_volume_A3": 11.2}, "guest_off_that_site_A": 1.17, "guest_to_neighbours_A": {"Si": [2.59, 2.64, 2.69, 2.72, 2.76, 2.9, 3.08], "Ta": [2.87, 2.9, 3.18], "Co": [3.22, 3.28, 3.6, 3.75]}, "guest_Voronoi_volume_A3": 17.4, "largest_move_of_the_host_A": 1.67, "guest_Bader_charge_e": 1.36, "guest_Hirshfeld_moment_muB": 0.0, "segregation_energy_eV": -2.03}}, {"form": "in place of Co, 1.4 Å from the plane (the roomiest site)", "such_places_per_nm2": 1.17, "r²SCAN": {"site_without_the_guest": {"neighbours": "7 Si at a mean 2.39 Å and 3 Ta at a mean 3.03 Å", "Voronoi_volume_A3": 12.5}, "guest_to_neighbours_A": {"Si": [2.59, 2.62, 2.68, 2.68, 2.7, 2.86, 2.95], "Ta": [2.84, 2.95, 3.26], "Co": [3.31, 3.45, 3.51, 3.75]}, "guest_Voronoi_volume_A3": 17.1, "largest_move_of_the_host_A": 0.96, "guest_Bader_charge_e": 1.35, "guest_Hirshfeld_moment_muB": 0.0, "segregation_energy_eV": -1.81}}, {"form": "in place of Co, 1.5 Å from the plane", "such_places_per_nm2": 1.17, "r²SCAN": {"site_without_the_guest": {"neighbours": "7 Si at a mean 2.34 Å and 3 Ta at a mean 3.02 Å", "Voronoi_volume_A3": 11.8}, "guest_off_that_site_A": 0.64, "guest_to_neighbours_A": {"Si": [2.56, 2.64, 2.64, 2.68, 2.77, 2.82, 2.86], "Ta": [2.91, 3.16, 3.51, 3.63], "Co": [3.18, 3.24, 3.51, 3.55]}, "guest_Voronoi_volume_A3": 17.5, "largest_move_of_the_host_A": 0.92, "guest_Bader_charge_e": 1.34, "guest_Hirshfeld_moment_muB": 0.0, "segregation_energy_eV": -1.67}}, {"form": "in place of Co, 1.5 Å from the plane", "such_places_per_nm2": 1.17, "r²SCAN": {"site_without_the_guest": {"neighbours": "7 Si at a mean 2.32 Å and 3 Ta at a mean 3.08 Å", "Voronoi_volume_A3": 11.5}, "guest_off_that_site_A": 0.9, "guest_to_neighbours_A": {"Si": [2.55, 2.63, 2.65, 2.72, 2.78, 2.8, 2.82], "Ta": [2.94, 3.14, 3.57, 3.58], "Co": [3.13, 3.25, 3.46, 3.58]}, "guest_Voronoi_volume_A3": 17.5, "largest_move_of_the_host_A": 1.26, "guest_Bader_charge_e": 1.35, "guest_Hirshfeld_moment_muB": 0.0, "segregation_energy_eV": -1.48}}, {"form": "off its site, 2.9 Å from the plane, with one Co site (the tightest) left empty 2.9 Å away", "such_places_per_nm2": 1.17, "r²SCAN": {"site_without_the_guest": {"neighbours": "7 Si at a mean 2.23 Å and 1 Ta at a mean 2.94 Å", "Voronoi_volume_A3": 10.5}, "guest_off_that_site_A": 2.87, "guest_to_neighbours_A": {"Si": [2.47, 2.51, 2.53, 2.56, 2.61, 2.67, 2.78, 2.79], "Co": [2.71, 2.72, 2.76, 2.82, 2.93]}, "guest_Voronoi_volume_A3": 13.5, "largest_move_of_the_host_A": 1.5, "guest_Bader_charge_e": 1.4, "guest_Hirshfeld_moment_muB": 0.0, "segregation_energy_eV": -1.12}}], "lowest_form": {"segregation_energy_eV": {"r²SCAN": -2.24, "PBEsol": -2.16, "RPBE": -2.13}, "agreement": "The methods agree on the sign. In r²SCAN, PBEsol and RPBE the interface binds the guest. They span 0.11 eV, or 5% of the largest."}, "cohesion": {"method": "The cell is parted between its two materials by 13 Å of vacuum, with a dipole correction, and relaxed. The change in the work of separation is the guest's energy on the faces less that in its lowest form at the interface (Rice and Wang's measure), so a positive one strengthens it and a negative one embrittles it. This is ideal brittle parting, with no plasticity, and it matters only as far as the guest gathers there. r²SCAN relaxed 2 of the potential's forms on the faces. The two materials stay joined at the cell's second interface.", "lab_check": "This sort missed its lab check, of the sign of a guest's effect on adhesion. With the guest in the lowest form that counted on either face, r²SCAN (in some cases r²SCAN+rVV10) had the right sign in 12 of 13 cases where it lowers a measured adhesion, and in 6 of 11 where it raises one (3 of 11 before we found values on oxides' faces unsound, and stopped counting them). With the guest kept on the wire's face those were 9 of 13 and 9 of 11. Most of the measurements are loose, and a bare face can be far more reactive than a real one.", "with_the_guest_on_the_face_of_the_wire": {"form": "in place of Co, 0.2 Å beyond the outermost plane of the face of CoSi2", "r²SCAN": {"site_without_the_guest": {"neighbours": "7 Si at a mean 2.28 Å"}, "guest_off_that_site_A": 1.05, "guest_to_neighbours_A": {"Si": [2.64, 2.65, 2.7, 2.71, 2.72, 3.06, 3.07], "Co": [3.22, 3.22, 3.8, 3.91]}, "largest_move_of_the_host_A": 1.31, "guest_Bader_charge_e": 1.41, "guest_Hirshfeld_moment_muB": 0.0, "change_in_work_function_eV": -0.67, "segregation_energy_eV": -2.47}, "PBEsol": {"guest_Hirshfeld_moment_muB": 0.0}, "RPBE": {"guest_Hirshfeld_moment_muB": 0.0}, "change_in_work_of_separation_eV_per_guest": {"r²SCAN": -0.24, "PBEsol": 0.05, "RPBE": 0.19}, "at_this_coverage": {"r²SCAN": {"J_m2": -0.04, "percent_of_the_clean_work": -1.2}}, "agreement": "The methods disagree on the sign. In r²SCAN it lowers the work of separation of the interface. In RPBE it raises the work of separation of the interface. In PBEsol the value is within 0.05 eV of zero. They span 0.43 eV, or 179% of the largest."}, "with_the_guest_on_the_face_of_the_other_material": {"form": "2.2 Å beyond the outermost plane of the face of TaN, with one Co site left empty on the other face", "r²SCAN": {"site_without_the_guest": {"neighbours": "7 Si at a mean 2.28 Å"}, "guest_to_neighbours_A": {"Ta": [2.8, 2.8, 2.8]}, "largest_move_of_the_host_A": 0.13, "guest_Bader_charge_e": 0.53, "guest_Hirshfeld_moment_muB": 1.41, "change_in_work_function_eV": -1.39, "segregation_energy_eV": -1.52}, "PBEsol": {"guest_Hirshfeld_moment_muB": 1.16}, "RPBE": {"guest_Hirshfeld_moment_muB": 1.26}, "change_in_work_of_separation_eV_per_guest": {"r²SCAN": 0.71, "PBEsol": 1.39, "RPBE": 1.22}, "at_this_coverage": {"r²SCAN": {"J_m2": 0.13, "percent_of_the_clean_work": 3.4}}, "agreement": "The methods agree on the sign. In r²SCAN, PBEsol and RPBE it raises the work of this parting, which isn't the easiest. They span 0.68 eV, or 49% of the largest."}, "notes_on_the_results": {"doubts": ["The clean CoSi2 parts more easily within itself, so this isn't where the joint would break, and its own atoms may also gain by staying on the other face."]}}, "structure": {"about": "The lowest form at the interface, relaxed in r²SCAN, in Å, from the guest outwards. The interface is normal to z.", "cell": [[9.396, 3.255, 0.0], [-7.517, 6.51, 0.0], [-0.164, 0.915, 26.537]], "atoms": "Zr 0.00 0.00 0.00; Si 1.99 0.57 -1.56; Si -2.13 0.58 -1.46; Si -0.01 2.61 0.52; Si -1.88 -1.93 0.17; Si 1.85 -2.00 0.30; Ta -0.17 1.33 2.54; Si -0.03 -0.54 -2.83; Ta 0.76 -1.36 2.46; Si -0.14 -2.73 -1.29; Ta -2.03 -0.76 2.39; Co 1.84 2.60 -0.60; Co -2.03 2.61 -0.44; Co 3.52 -0.53 -0.23; Ta 2.61 0.83 2.30; Co -3.69 -0.66 -0.25; Si -0.10 3.76 -1.47; N 1.10 0.28 3.88; Si 3.75 1.69 0.15; Co -1.95 0.50 -3.64; Co 1.87 0.50 -3.72; Ta -2.91 1.94 2.38; Co 1.73 -3.90 -0.76; Ta -1.11 -3.52 2.29; N -1.74 0.83 3.90; N -0.81 -1.89 3.84; Si 1.83 2.68 -2.92; Si -1.96 2.68 -2.84; Si -4.09 1.57 0.19; Co -0.11 -2.73 -3.54; Ta 1.73 3.51 2.35; Si -0.05 1.57 -4.40; Ta 3.62 -1.85 2.32; Si 3.71 -0.61 -2.82; Si 3.62 -2.79 -1.35; Si -3.82 -0.61 -2.80; Ta -1.09 4.10 2.35; N 0.17 3.02 3.86; N 2.06 -2.43 3.80; Si 1.80 -1.69 -4.38; Si -1.97 -1.67 -4.36; Si -1.96 -3.86 -2.78; Si 1.81 -3.85 -2.96; Co -0.07 3.74 -3.63; Ta -4.83 -0.23 2.31; N -3.62 -1.33 3.76; N 2.98 2.45 3.79; N 3.91 -0.24 3.74; Ta -0.15 1.38 5.31; Ta 0.78 -1.35 5.28; Si 5.31 -1.73 0.13; Si 5.53 0.45 -1.24; Ta -2.05 -0.80 5.26; Co 3.71 -2.74 -3.60; N -2.65 3.57 3.82; Si -5.69 0.45 -1.37; Ta 5.48 0.32 2.11; Ta 2.67 0.84 5.24; Si 3.75 1.57 -4.40; Si -3.81 1.60 -4.39; N -4.53 1.39 3.77; Si -1.92 0.49 -5.92; Si 1.84 0.49 -5.97; Ta -2.98 1.93 5.26; Ta -1.10 -3.51 5.23; Si -0.05 -2.76 -5.87; Ta 1.73 3.55 5.26; Co 5.57 0.48 -3.51; Ta 3.61 -1.87 5.24; Ta -5.78 2.47 2.23; Co -5.66 0.47 -3.62; Ta -1.10 4.10 5.25; N 1.10 0.29 6.71; Co -0.04 1.57 -6.68; N -1.73 0.84 6.71; Si -0.04 3.74 -5.92; N -0.79 -1.89 6.69; Co 1.83 -1.69 -6.65; Co -1.92 -1.69 -6.64; Ta -4.86 -0.25 5.22; Si 5.59 -1.66 -4.38; Co 7.28 -0.78 -0.27; N 0.16 3.02 6.72; N 2.04 -2.43 6.69; Si -0.05 -0.61 -7.42; Si 3.71 -2.76 -5.90; Ta 5.47 0.30 5.19; N -3.62 -1.34 6.67; Si -7.54 1.60 0.15; N 2.97 2.47 6.70; N 3.91 -0.25 6.68; N 6.73 -0.77 3.75; Co 3.74 1.58 -6.67; Co -3.80 1.58 -6.66; N -2.66 3.56 6.70; Si -1.92 2.67 -7.39; Si 1.85 2.66 -7.42; Si 5.60 0.49 -5.86; Ta -5.79 2.46 5.22; N -4.55 1.38 6.68; Si -5.68 0.49 -5.91; Ta -0.15 1.38 8.16; Ta 0.78 -1.34 8.13; Si 3.72 -0.60 -7.39; Si -3.79 -0.59 -7.42; Ta -2.05 -0.79 8.13; N -7.36 1.91 3.77; Si 1.83 -3.86 -7.40; Si -1.92 -3.85 -7.41; Ta 2.66 0.84 8.15; Co 5.60 -1.67 -6.65; Ta -2.98 1.93 8.13; Si -7.57 1.59 -4.37; Ta -1.11 -3.51 8.14; Si 0.00 1.55 -8.94; Ta 1.72 3.55 8.20; Ta 3.60 -1.87 8.15; Ta -1.10 4.09 8.15; Si 1.85 -1.69 -8.93; Si -1.90 -1.69 -8.93; Ta -4.87 -0.24 8.13; N 6.73 -0.79 6.67; N 1.11 0.27 9.56; N -1.71 0.83 9.54; Co -0.02 -0.61 -9.72; N -0.80 -1.89 9.53; Ta 5.47 0.29 8.11; Si 3.74 1.60 -8.94; Si -3.78 1.56 -8.93; N 2.04 -2.43 9.58; N 0.16 3.00 9.63; N -7.36 1.92 6.70; Co -7.56 1.58 -6.64; Co -1.87 2.64 -9.68; Co 1.86 2.65 -9.72; N -3.62 -1.32 9.53; Ta -5.80 2.46 8.15; N 3.89 -0.25 9.57; N 2.97 2.47 9.63; Co 3.74 -0.57 -9.68; Co -3.77 -0.60 -9.72; N -2.67 3.57 9.58; Co 1.82 -3.88 -9.69; Co -1.90 -3.85 -9.72; Si 1.85 0.48 -10.47; Si -1.89 0.48 -10.48; N -4.54 1.40 9.56; Si 5.63 -1.68 -8.92; Si -0.02 -2.78 -10.49; Ta 0.74 -1.41 10.98; Si -0.01 3.74 -10.47; Ta -0.16 1.34 11.04; Ta -2.04 -0.79 11.04; Si 3.74 -2.77 -10.26; Ta 2.60 0.83 11.07; Ta -2.90 1.93 10.99; Ta -1.14 -3.49 11.03; N 6.70 -0.79 9.56; Si -7.57 1.56 -8.92; Ta 3.59 -1.87 11.13; Ta -1.09 4.14 11.07; Si 5.62 0.49 -10.49; Si -5.65 0.47 -10.48; Ta 1.71 3.55 11.28; Si 0.04 -0.62 -11.94; Ta -4.83 -0.22 11.03; Ta 5.43 0.36 10.97; N -7.38 1.92 9.62; Si -1.86 2.64 -11.91; Si 1.87 2.65 -11.95; Si 3.74 -0.58 -11.92; Si -3.78 -0.57 -11.94; Si 1.85 -3.89 -11.92; Si -1.91 -3.90 -11.95; Ta -5.77 2.43 11.07; Co 1.79 0.48 -12.88; Co -1.87 0.47 -12.93; Co -0.02 -2.79 -12.96; Si -1.89 -1.69 -13.04; Co 3.75 -2.78 -12.45; Si 1.87 -0.82 13.16; Co 0.05 3.80 -12.88; Si -0.20 2.60 13.19; Co -3.76 -2.77 -12.95; Si -0.04 -4.07 13.19; Si 3.49 2.38 13.19; Si -3.97 2.63 13.16; Co -5.61 0.39 -12.88; Si 5.35 -0.90 13.16"}, "run_times": ["relaxations with the learned potential PET-MAD, which propose the guest's sites, 3 runs (96 to 189 atoms): 121 to 795 s each on 16 vCPUs (AMD EPYC, Intel Xeon).", "r²SCAN relaxation, 18 runs (96 to 189 atoms): 70 to 2,208 s each on 8 vCPUs (AMD EPYC, AMD EPYC 9755, Intel Xeon).", "r²SCAN single point, with a search for lower electronic states, in the DFT code, 4 runs (96 atoms): 340 to 789 s each on 8 vCPUs (AMD EPYC, Intel Xeon).", "PBEsol stresses of the perfect crystal, for its lattice, in the DFT code (3 atoms): 6 s on 16 vCPUs (AMD EPYC).", "PBEsol single point, with a search for lower electronic states, in the DFT code, 2 runs (96 atoms): 221 to 275 s each on 8 vCPUs (AMD EPYC).", "RPBE stresses of the perfect crystal, for its lattice, in the DFT code (3 atoms): 6 s on 16 vCPUs (AMD EPYC).", "RPBE single point, with a search for lower electronic states, in the DFT code, 2 runs (96 atoms): 225 to 229 s each on 8 vCPUs (AMD EPYC).", "r²SCAN single point, with a search for lower electronic states, in the DFT code, 2 runs (189 atoms): 69 to 684 s each on one H200.", "r²SCAN single point, with a search for lower electronic states, in the DFT code, 11 runs (189 to 324 atoms): 69 to 590 s each on one H100.", "PBEsol single point, with a search for lower electronic states, in the DFT code, 3 runs (189 atoms): 32 to 56 s each on one H100.", "PBEsol single point, with a search for lower electronic states, in the DFT code, 2 runs (189 atoms): 41 to 43 s each on one H200.", "RPBE single point, with a search for lower electronic states, in the DFT code, 3 runs (189 atoms): 36 to 60 s each on one H100.", "RPBE single point, with a search for lower electronic states, in the DFT code, 2 runs (189 atoms): 30 to 46 s each on one H200.", "r²SCAN relaxation (189 atoms): 21 s on one H200.", "r²SCAN relaxation, 5 runs (189 to 324 atoms): 13 to 49 s each on one H100."]}